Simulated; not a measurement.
{"formula": "HfCoAl3", "space_group": "Pnma", "property": "electric field gradients and quadrupole couplings", "method": {"name": "r²SCAN", "program": "dft", "known_error": "In our tests on 74 crystals, 83 quadrupole couplings of various elements lay typically 10% from the measured ones, and within 25% four times in five, though small ones can be far off."}, "notes": ["The gradients are for atoms at rest. Vzz is the tensor's principal value of largest size. A coupling is the size of eQVzz/h, for the isotope's tabulated quadrupole moment Q (Stone, IAEA, INDC(NDS)-0833, 2021). A site's number counts its element's sites in the structure's order.", "Spin–orbit coupling is left out, which can move the gradients at and beside Hf. In our tests it moved some heavy elements' by next to nothing, and Bi's in Bi₂Se₃ by over half.", "The remaining notes are on the crystal's structure and ground state.", "r²SCAN puts the magnetic metals Cr, Fe and Co too low in energy beside many of their compounds, so one that has been made can seem unstable, most of all where that element is among its competing phases."], "caution": "Some of these results are doubtful; see the notes after them.", "values": {"sites": {"Hf": {"Vzz_1e21_V_per_m2": 13.3, "asymmetry": 0.01, "isotope": "177Hf", "quadrupole_coupling_size_MHz": 1087, "highest_NQR_line_MHz": 233}, "Co": {"Vzz_1e21_V_per_m2": 2.69, "asymmetry": 0.08, "isotope": "59Co", "quadrupole_coupling_size_MHz": 27.3, "highest_NQR_line_MHz": 5.85}, "Al1": {"Vzz_1e21_V_per_m2": 2.0, "asymmetry": 0.5, "Vzz_axis": "at 55° to its shortest bond (to Co)", "isotope": "27Al", "quadrupole_coupling_size_MHz": 7.1, "highest_NQR_line_MHz": 2.04}, "Al2": {"Vzz_1e21_V_per_m2": 3.5, "asymmetry": 0.08, "Vzz_axis": "at 86° to its shortest bond (to Co)", "isotope": "27Al", "quadrupole_coupling_size_MHz": 12.4, "highest_NQR_line_MHz": 3.72}, "Al3": {"Vzz_1e21_V_per_m2": -4.47, "asymmetry": 0.34, "Vzz_axis": "towards a neighbouring Co", "isotope": "27Al", "quadrupole_coupling_size_MHz": 15.9, "highest_NQR_line_MHz": 4.65}}}, "structure": {"cell": {"a": 7.918, "b": 3.87, "c": 10.164}, "sites": [["Hf", "4c", 0.191, 0.25, 0.0122], ["Co", "4c", 0.112, 0.25, 0.3542], ["Al", "4c", 0.0529, 0.25, 0.5818], ["Al", "4c", 0.3514, 0.25, 0.7189], ["Al", "4c", 0.3939, 0.25, 0.296]], "relaxed_in": "r²SCAN", "starting_structure": "a calculated one from the Alexandria database"}, "ground_state": {"method": "r²SCAN", "program": "dft", "energy_above_hull_meV_per_atom": 105, "magnetic_order": "none"}, "notes_on_the_results": {"notes": ["By Löwdin's projections, Al1's p orbital along the axis of Vzz holds 0.73 electrons, and the two across it 0.82 each on average; Al2's p orbital along the axis of Vzz holds 0.67 electrons, and the two across it 0.83 each on average; Al3's p orbital along the axis of Vzz holds 0.87 electrons, and the two across it 0.71 each on average. These counts move charge from anions to cations, so they compare only between sites with like neighbours, and to about 0.03 electron. In our tests an imbalance of under 0.2 electron followed the gradient poorly.", "At Hf and Co, a coarser mesh of k-points may change the gradient by up to a quarter, or by 0.04 × 10²¹ V/m² where it is small."]}, "run_times": {"this_property": ["r²SCAN single point with electric field gradients, 2 runs (20 atoms): 25 s (300 k-points) and 50 s (576 k-points) on 16 vCPUs (Intel Xeon).", "r²SCAN single point (20 atoms, 300 k-points): 33 s on 16 vCPUs (Intel Xeon).", "Together these used 29 vCPU-minutes."]}}